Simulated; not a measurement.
{"formula": "Sr3Ru4Sn4", "space_group": "I-43m", "property": "optical response and colour of a metal", "method": {"name": "r²SCAN", "program": "dft", "known_error": "In our tests on 21 metals, its reflectance near 633 nm missed the measured one by 4 percentage points in the median, but by 19 to 28 in copper, TiN and AuAl₂, and in an earlier test by 38 in VN."}, "notes": ["The spectrum is that of independent particles, without local fields or spin–orbit coupling. The free electrons' damping isn't calculated, but taken as 0.1 eV. The transitions between bands are smeared by 0.1 eV, and their lifetimes, which would smooth peaks and dips, are left out.", "A reflectance is a flat surface's at normal incidence, and the colour is that of its mirror reflection in daylight. They and ε are means over polarisations. The film is free-standing and has that mean ε, and the sunlight is AM1.5G. The sphere is far smaller than the wavelength, and a value for a range is a mean over photon energy. The dip is the lowest clear local minimum from 390 to 750 nm, and its place is only rough.", "The lowest plasmon is taken as the first energy at which ε₁ rises through zero with an ε₂ under 2, or under 5 if that zero is sharp. The strongest peak of energy loss can lie far higher. Over 8 eV ε₁ often grazes zero, so the plasmon can be many eV wide, and another zero could have counted. Its energy hasn't been tested against measurement."], "structure": {"cell": {"a": 8.117}, "sites": [["Sr", "6b", 0, 0.5, 0.5], ["Ru", "8c", 0.1184, 0.1184, 0.1184], ["Sn", "8c", 0.3044, 0.3044, 0.3044]], "relaxed_in": "r²SCAN", "starting_structure": "a calculated one from the Open Quantum Materials Database"}, "values": {"unscreened_plasma_energy_of_free_electrons_eV": 2.11, "lowest_plasmon_eV": 12.11, "interband_onset_eV": null, "reflectance_percent": {"450 nm": 42, "550 nm": 40, "633 nm": 45, "650 nm": 48}, "permittivity_at_633_nm": {"ε1": 0.0, "ε2": 12}, "dip_in_reflectance": {"wavelength_nm": 570, "reflectance_percent": 39}, "interband_ε2": {"0.5 eV": 68, "0.75 eV": 28, "1 eV": 28, "1.25 eV": 21, "1.5 eV": 15, "2 eV": 11, "3 eV": 14, "5 eV": 5.7}, "plasmonic_quality_−ε1/ε2_at_633_nm": 0.0, "colour_CIELAB": {"L*": 70, "a*": 3, "b*": -2, "C*": 4}, "sunlight_absorbed_by_an_opaque_piece_percent": 50, "daylight_through_a_10_nm_film_percent": 36, "absorption_of_a_small_sphere_in_water_um2_per_um3": {"400 to 700 nm": 16, "700 to 1350 nm": 7.2}, "mean_interband_ε2_from_800_to_2500_nm": 28}, "ground_state": {"method": "r²SCAN", "program": "dft", "energy_above_hull_meV_per_atom": 83, "magnetic_order": "none"}, "notes_on_the_results": {"notes": ["The mean ε₁ first rises through zero at 0.86 eV, but with an ε₂ of 27 that is too damped to count as a plasmon. The lowest zero that is sharp, or has little loss, is the plasmon at 12.11 eV.", "Up to 8 eV, the mean ε₂ of the transitions between bands has local peaks of 14 at 3.0 eV, 12 at 4.3 eV and 6.1 at 5.8 eV. It is already over 1 at 0.3 eV, the lowest energy that is looked at, so no onset is given. A clear window, in which it stays under 1 just above the plasmon, is looked for only where the plasmon lies under 5 eV.", "Between 0.5 and 5 eV, a small sphere of it in water absorbs with its most prominent peak at 3.96 eV, where its cross-section for each volume is 42 μm² per μm³ and ε is 0.44 + 8.2i. By 5 eV that cross-section has risen further, to 86. The sphere's plasmon needs ε₁ near −3.5 and a small ε₂."]}, "run_times": {"this_property": ["r²SCAN single point with independent-particle optics (11 atoms, 6×6×6 k-mesh, 188 bands, k·p interpolation between the k-points): 69 s on 4 vCPUs (AMD EPYC)."]}}